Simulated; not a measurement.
{"formula": "Ca2Ag4Zn3Ga", "space_group": "P-4m2", "property": "orbital make-up of the electronic states", "method": {"name": "r²SCAN, with Löwdin's projections of the states", "program": "our DFT code", "known_error": "In our tests on 61 crystals, our DFT code and VASP agreed within 0.05 eV on a centre and 1 point on a share nine times in ten, but another choice of orbitals often changes a share by 10 to 60% of itself, and typically moves a centre by 0.1 eV, or by 0.3 for an early metal's d and 0.7 for a metal's p."}, "notes": ["Our DFT code projects the states on free atoms' orbitals, made orthogonal by Löwdin's method, and our own script averages over energy, so counts and shares are approximate.", "A shell's centre is the mean energy of the middle 80% of its filled states, over all its element's atoms, and its marks are the means around their 10% and 90% points. Its count includes its share of the bonds, so a formally empty shell has one too.", "In our tests against measurement (in arXiv:1505.05245 and arXiv:2007.11150), r²SCAN put the d states of Zn and Cd 1.6 to 3.2 eV too high.", "Energies are from the Fermi level, and states are counted down to −12 eV, or −17 for Zn 3d, Ga 4s and Ga 4p. A shell may have gaps between its marks, so its centre is a mean and needn't be a level. Weight in a distant band can pull a mark far out, and the centre too.", "Densities of states are of both spins, and are converged to about 5%, except beside narrow peaks and in dips. Those at the Fermi level are averaged over about 0.1 eV, so beside a steep edge they take in its tail.", "The empty d shell of Ca is projected on for the shares, and not for the counts.", "The d shell of Ca is wide enough to take in part of the neighbours' states, so its weight at the Fermi level can be too high."], "caution": "Some of these results are doubtful; see the notes after them.", "values": {"filled_shells": {"Ag 4d": {"electrons_per_atom": 9.8, "centre_eV": -5.25, "lower_mark_eV": -6.4, "upper_mark_eV": -4.4}, "Zn 3d": {"electrons_per_atom": 10.0, "centre_eV": -7.56, "lower_mark_eV": -7.7, "upper_mark_eV": -6.9}, "Ga 4s": {"electrons_per_atom": 1.6, "centre_eV": -6.17, "lower_mark_eV": -8.6, "upper_mark_eV": -1.8}, "Ga 4p": {"electrons_per_atom": 3.0, "centre_eV": -2.63, "lower_mark_eV": -6.3, "upper_mark_eV": -0.4}}, "states_at_the_fermi_level_per_eV_per_atom": 0.47, "mean_states_per_eV_per_atom_in_ranges_from_the_fermi_level": {"−1.5 to 0 eV": 0.37, "−0.3 to 0 eV": 0.42, "0 to 0.3 eV": 0.45, "0 to 1.5 eV": 0.43}, "shares_at_the_fermi_level_percent": {"Ca 3d": 26, "Ga 4p": 18, "Ag 4d": 4, "Ga 4s": 1, "the rest": 50}, "states_at_the_fermi_level_per_eV_per_atom_of_its_element": {"Ca 3d": 0.61, "Ag 4d": 0.051, "Zn 3d": 0.007, "Ga 4s": 0.048, "Ga 4p": 0.82}}, "structure": {"cell": {"a": 4.244, "c": 11.267}, "sites": [["Ca", "2g", 0, 0.5, 0.2543], ["Ag", "1a", 0, 0, 0], ["Ag", "1b", 0.5, 0.5, 0], ["Ag", "2g", 0, 0.5, 0.6388], ["Zn", "1c", 0.5, 0.5, 0.5], ["Zn", "2g", 0, 0.5, 0.8641], ["Ga", "1d", 0, 0, 0.5]], "relaxed_in": "r²SCAN", "starting_structure": "a calculated one from the Alexandria database"}, "ground_state": {"method": "r²SCAN", "program": "our DFT code", "energy_above_hull_meV_per_atom": 75, "magnetic_order": "none"}, "notes_on_the_results": {"notes": ["Within 1.5 eV of the Fermi level the density of states, per eV and atom and averaged over about 0.1 eV, is highest (0.48) at +1.00 eV. Within 1.5 eV of the Fermi level it is lowest (0.24) at the lower end of that range.", "The rest of the states lies in shells that aren't named, such as most elements' outer s, or in no orbital, as between the atoms. At the Fermi level it is so large that the named shells are a poor description. Most metals' empty p shells aren't projected on, so their neighbours' counts and shares take in part of that weight."]}, "run_times": {"this_property": ["Our DFT code, r²SCAN single point with density of states, 2 runs (10 atoms, 324 k-points, 1,536-point k-mesh for the density of states): 27 to 51 s each on 16 vCPUs.", "Of these, the runs added for the analysis of the shells (methods run: r²SCAN) used 7.2 vCPU-minutes.", "Of these, the runs added for the analysis of the Fermi level (methods run: r²SCAN) used 14 vCPU-minutes.", "A calculation may also rest on runs that weren't added for it."]}}